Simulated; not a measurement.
{"formula": "Ta3AsP6O24", "space_group": "R3", "property": "electronic permittivity and Born charges", "method": {"name": "HSE06 perturbation theory, with the ions held, on the structure from r²SCAN", "program": "dft", "known_error": "In our tests of HSE06 on 19 crystals without moments, the electronic permittivity was typically 2% from the measured one, and at worst 35% too low."}, "notes": ["The indices and the reflectance, at normal incidence, hold well below the gap and above the vibrations, and the polarisability is by Clausius and Mossotti's relation. A single permittivity is a mean over directions, and the single index and the reflectance follow from the mean electronic permittivity. The principal indices are listed lowest first, and the birefringence is their spread.", "Tensors have x along a and y in the plane of a and b, and a Born tensor is that of the atom at its site's listed position, with a row for each direction of the field. An element's sites are numbered in the structure's order.", "The structure's stability wasn't tested in HSE06.", "The values leave out spin–orbit coupling.", "The remaining notes are on the crystal's structure and ground state.", "In a wide-gap oxide of Ti, V, Nb, Ta, Mo or W, the gap in r²SCAN is typically 0 to 15% below the measured edge of absorption, by our tests."], "structure": {"cell": {"a": 8.644, "c": 22.398}, "sites": [["Ta", "3a", 0, 0, 0], ["Ta", "3a", 0, 0, 0.215], ["Ta", "3a", 0, 0, 0.4963], ["As", "3a", 0, 0, 0.7104], ["P", "9b", 0.008, 0.2812, 0.1056], ["P", "9b", 0.0532, 0.668, 0.2733], ["O", "9b", 0.0184, 0.1892, 0.1631], ["O", "9b", 0.0213, 0.8257, 0.5492], ["O", "9b", 0.0661, 0.2069, 0.0525], ["O", "9b", 0.0772, 0.2365, 0.7647], ["O", "9b", 0.1468, 0.6751, 0.9289], ["O", "9b", 0.1563, 0.4787, 0.1129], ["O", "9b", 0.1839, 0.735, 0.3245], ["O", "9b", 0.1796, 0.7286, 0.6195]], "relaxed_in": "r²SCAN", "starting_structure": "a guess, made by putting other elements into another crystal's structure, and relaxing or resizing it with learned potentials"}, "values": {"electronic_permittivity": 3.07, "refractive_index": 1.75, "principal_refractive_indices": [1.734, 1.759, 1.759], "birefringence": 0.025, "reflectance_below_the_gap": 0.074, "electronic_polarisability_Å3_per_formula_unit": 47.0, "electronic_permittivity_tensor": [[3.09, 0, 0], [0, 3.09, 0], [0, 0, 3.01]], "born_charges_e": [{"site": "Ta1", "mean": 6.8, "tensor": [[6.83, -0.7, 0], [0.7, 6.83, 0], [0, 0, 6.74]]}, {"site": "Ta2", "mean": 7.03, "tensor": [[7.08, -0.65, 0], [0.65, 7.08, 0], [0, 0, 6.95]]}, {"site": "Ta3", "mean": 6.87, "tensor": [[6.91, -0.21, 0], [0.21, 6.91, 0], [0, 0, 6.79]]}, {"site": "As", "mean": 5.23, "tensor": [[5.31, -0.33, 0], [0.33, 5.31, 0], [0, 0, 5.06]]}, {"site": "P1", "mean": 4.55, "tensor": [[4.23, 0.32, 0.26], [-0.69, 5.07, 0.23], [0.82, 1.13, 4.36]]}, {"site": "P2", "mean": 4.66, "tensor": [[5.08, 0.64, -0.25], [-0.37, 4.46, -0.67], [0.12, -1.2, 4.45]]}, {"site": "O1", "mean": -2.31, "tensor": [[-1.54, 0.72, -0.93], [0.8, -2.62, 1.56], [-0.91, 1.22, -2.77]]}, {"site": "O2", "mean": -2.19, "tensor": [[-1.49, 0.69, -0.87], [0.82, -2.41, 1.43], [-0.83, 1.21, -2.67]]}, {"site": "O3", "mean": -2.17, "tensor": [[-1.46, 0.59, 0.68], [0.69, -2.46, -1.43], [0.63, -1.41, -2.6]]}, {"site": "O4", "mean": -1.98, "tensor": [[-1.34, 0.66, 0.34], [0.95, -3.14, -0.92], [0.67, -1.2, -1.48]]}, {"site": "O5", "mean": -2.43, "tensor": [[-4.16, -0.47, 1.38], [-0.52, -1.26, 0.15], [1.83, 0.12, -1.85]]}, {"site": "O6", "mean": -2.37, "tensor": [[-1.43, -0.95, -0.51], [-1.1, -3.93, -1.33], [-0.72, -1.48, -1.75]]}, {"site": "O7", "mean": -2.04, "tensor": [[-2.67, -0.14, -1.57], [0.14, -1.05, 0.17], [-1.38, 0.02, -2.4]]}, {"site": "O8", "mean": -2.37, "tensor": [[-4.13, 0.47, -1.38], [0.57, -1.18, 0.23], [-1.76, 0.19, -1.8]]}]}, "ground_state": {"method": "r²SCAN", "program": "dft", "energy_above_hull_meV_per_atom": 0, "magnetic_order": "none"}, "run_times": {"this_property": ["HSE06 single point (34 atoms, 9 k-points): 53 s on 16 vCPUs (Intel Xeon).", "HSE06 DFPT permittivity and Born charges with their ground state (34 atoms, 9 k-points, further k-points of its own for the field's response): 1.9 min on 32 vCPUs (Intel Xeon).", "Together these used 76 vCPU-minutes."]}}